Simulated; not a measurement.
{"formula": "Li3CeCl7", "space_group": "Cm", "property": "band gap", "method": {"name": "HSE06, without phonons or spin–orbit coupling, but for the values that name the coupling", "program": "dft", "known_error": "In our three tests on gaps that end in an empty f level, HSE06 without spin–orbit coupling lay 0 to 1.1 eV above the measured optical gap."}, "notes": ["The change that spin–orbit coupling makes to the gap is from HSE06 made self-consistent with it.", "Coordinates of k are in the reciprocal axes of the conventional cell."], "values": {"band_gap_eV": 2.56, "gap_type": "indirect, but nearly direct", "valence_top_at": "zone-boundary point k = (0, 0, 0.5)", "conduction_bottom_at": "zone-boundary point k = (1, 0, 0)", "least_direct_gap_eV": 2.57, "least_direct_gap_at": "zone-boundary point k = (0, 0, 0.5)", "band_gap_with_spin_orbit_eV": 2.41, "conduction_bottom_with_spin_orbit_at": "near k = (0, 0.67, 0)", "least_direct_gap_with_spin_orbit_eV": 2.43}, "structure": {"cell": {"a": 11.463, "b": 7.712, "c": 7.901, "beta": 130.17}, "sites": [["Li", "2a", 0, 0, 0], ["Li", "4b", 0.1183, 0.2256, 0.5731], ["Ce", "2a", 0.6008, 0, -0.0008], ["Cl", "2a", 0.3002, 0, 0.8067], ["Cl", "2a", 0.7222, 0, 0.7632], ["Cl", "2a", 0.9014, 0, 0.3081], ["Cl", "4b", 0.0055, 0.2162, 0.7572], ["Cl", "4b", 0.1212, 0.2574, 0.2633]], "relaxed_in": "r²SCAN+rVV10", "starting_structure": "a calculated one from the Alexandria database"}, "ground_state": {"method": "r²SCAN+rVV10", "program": "dft", "energy_above_hull_meV_per_atom": 58, "band_gap_eV": 1.39, "magnetic_order": "none"}, "run_times": {"this_property": ["HSE06 single point with band energies, 2 runs (11 atoms): 60 s (3×3×3 k-mesh, bands at 5 k-points) and 2.6 min (60 k-points, bands at 4 k-points) on 16 vCPUs (Intel Xeon).", "r²SCAN+SOC single point with band energies (11 atoms, 24 k-points, with a search for the band edges over many further k-points): 7 s on 16 vCPUs (AMD EPYC).", "HSE06+SOC single point with band energies (11 atoms, 3×3×3 k-mesh, bands at 4 k-points): 6.9 min on 16 vCPUs (Intel Xeon).", "r²SCAN single point, 2 runs (11 atoms): 14 s (32 k-points) and 27 s (160 k-points) on 4 vCPUs (Intel Xeon).", "r²SCAN single point with band energies, 2 runs (11 atoms, 32 k-points): 18 s (bands at 11 k-points) and 35 s (bands at 69 k-points) on 4 vCPUs (Intel Xeon).", "Together these used 2.9 vCPU-hours."]}}